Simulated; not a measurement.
{"formula": "CeCu2NpO2S2", "space_group": "P4mm", "property": "refractive index and optical absorption", "method": {"name": "r²SCAN by independent particles, moved to HSE06's gap, without excitons, local fields, phonons or spin–orbit coupling", "program": "dft", "known_error": "We have no test on magnets, and in our tests on 54 other crystals with direct gaps over 1.2 eV, it missed the refractive index measured below the gap by 3% on average."}, "notes": ["Spin–orbit coupling, which is left out, splits a partly filled f shell, and may change the gap and this spectrum markedly.", "The onsets share the error of HSE06's gap. We have no test on such magnets, and in our tests on four magnetic dioxides of actinides HSE06 missed the measured gap by 0.3 eV on average.", "The remaining notes are on the crystal's structure and ground state.", "r²SCAN leaves the 4f electron of trivalent Ce at the Fermi level, which can make an insulator a metal. A partly filled 4f shell has several states in r²SCAN, and a calculation can end in one that is up to 0.1 eV per atom above the lowest.", "A partly filled 5f shell has several states in r²SCAN, and a calculation can end in one that is up to 0.1 eV per atom above the lowest, with another gap and another ranking of the magnetic orders.", "The ground state's moments on neptunium are the spins alone, without the orbital moments that spin–orbit coupling brings. The real moments on neptunium, and their order, may be quite different, or they may vanish.", "r²SCAN puts the filled 5f levels of neptunium too high and the empty ones too low, so the real gap may be much wider than r²SCAN's.", "r²SCAN can choose the wrong magnetic order, or give one to a crystal that really has none."], "caution": "Some of these results are doubtful; see the notes after them.", "values": {"refractive_index_at_long_wavelengths": 2.53, "electronic_permittivity": 6.43, "refractive_index_at_589_nm": 2.72, "refractive_index_at_589_nm_by_polarisation": {"across c": 2.77, "along c": 2.6}, "birefringence_at_long_wavelengths": 0.125, "birefringence_at_589_nm": 0.194, "abbe_number": null, "onset_of_direct_absorption_at_1_per_μm_eV": 2.24, "onset_above_band_gap_eV": 0.35, "onset_of_direct_absorption_at_10_per_μm_eV": 3.12, "direct_absorption_at_589_nm_per_μm": 0, "efficiency_of_an_ideal_solar_cell_0.5_μm_thick_by_direct_absorption_percent": 12.1}, "structure": {"cell": {"a": 3.917, "c": 8.438}, "sites": [["Ce", "1a", 0, 0, 0], ["Cu", "2c", 0.5, 0, 0.3548], ["Np", "1b", 0.5, 0.5, 0.6995], ["O", "2c", 0.5, 0, 0.8502], ["S", "1a", 0, 0, 0.5193], ["S", "1b", 0.5, 0.5, 0.1911]], "relaxed_in": "r²SCAN", "starting_structure": "a calculated one from the Open Quantum Materials Database"}, "ground_state": {"method": "r²SCAN", "program": "dft", "energy_above_hull_meV_per_atom": 71, "magnetic_order": "ferromagnetic", "kind_of_order_is_decided_in_this_method": false}, "notes_on_the_results": {"notes": ["Every transition is moved up by 1.97 eV, which makes the least direct gap 2.22 eV, as in HSE06. The band gap in HSE06 is 1.88 eV, and without phonons nothing is absorbed between the two.", "The transition across r²SCAN's least direct gap, at Z, is forbidden or nearly so: its Kane energy 2|p|²/m is under 0.01 eV. The first transition at that point whose mean Kane energy is 1 eV or more lies 1.85 eV higher.", "Some polarisation reaches 1 per μm at 2.22 eV, and at 2.66 eV all of them do, a spread of 0.44 eV. By axis, it is first reached at 2.23 eV across c and 2.66 eV along c. In between, the strongest absorption falls back to 1.7 per μm, at 2.49 eV.", "Up to 9 eV, the mean ε₂, smoothed by 0.1 eV, has peaks of 3.4 at 3.5 eV and 6.9 at 5.5 eV.", "The mean index rises by 0.1584 from 656 to 486 nm, for an Abbe number of 10.9, which doesn't count, since the crystal absorbs at or near those wavelengths.", "Sunlight (AM1.5G) offers 17.4 mA/cm² above the band gap of 1.88 eV, of which a film 500 nm thick on a mirror, with no reflection at its front, absorbs 8.4 by direct transitions. With only the radiative loss of a perfect absorber with that gap, a film's efficiency would be 12.1%. With so indirect a gap a real film also absorbs with a phonon's help, as silicon does, and could be far more efficient. That is as uncertain as the absorption near the edge.", "The shift exceeds the gap that it corrects, so the strength of the absorption near the edge is uncertain. Where that absorption is strong, the index is uncertain too, even at long wavelengths. In a magnet one shift for all transitions is crude, and those within an ion's own shell, which colour many such crystals, are missing. Its magnetic order, with its orbitals, has less symmetry than the given structure, and so adds to any difference between polarisations. Domains, or warmth, would average that part out. With Np, spin–orbit coupling could lower the edge by anything from almost nothing to about 1.2 eV, and no value from this spectrum is corrected for that. If p, d or f levels of Np form a band edge, spin–orbit coupling mixes them, which can brighten a weak or forbidden transition, though not one that parity forbids, and can shrink the spread between polarisations. r²SCAN misplaces the f levels of Ce and Np, so the transitions from or to them are unreliable.", "The order of its spins splits polarisations that the given structure makes alike, so the spread of the onsets is unsure, and the birefringence may owe something to that order.", "The remaining notes are on the crystal's structure and ground state.", "A distortion to a lower symmetry shifts atoms by up to 0.03 Å, which is averaged out in the structure that is given."]}, "run_times": {"this_property": ["HSE06 single point with band energies, 2 runs (8 atoms, 60 k-points, bands at 8 k-points, spin-polarised): 12 min each on 16 vCPUs.", "PBEsol+U single point, 2 runs (8 atoms, 18 k-points, spin-polarised): 28 s to 1.8 min each on 4 vCPUs (Intel Xeon).", "PBEsol+U search for the lowest filling of the orbitals (8 atoms, 18 k-points, spin-polarised, light settings): 85 s on 4 vCPUs (Intel Xeon).", "r²SCAN single point with independent-particle optics, 2 runs (8 atoms, 294 k-points, spin-polarised): 2.2 min (1 k-point for the optics, 35 empty bands) and 7.0 min (52 empty bands, k·p interpolation between the k-points) on 16 vCPUs (Intel Xeon).", "Together these used 9.3 vCPU-hours."]}}